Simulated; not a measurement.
{"formula": "Ba2TiTe4", "space_group": "P2_1/m", "property": "spin–orbit splittings at the band edges", "method": {"name": "r²SCAN with spin–orbit coupling", "program": "dft", "known_error": "In our tests on 11 semiconductors with no atom heavier than tellurium, r²SCAN's split-off energies were typically 5% under the measured ones (in Carrier and Wei, arXiv:cond-mat/0403409), while its gaps are usually too narrow, and its spin splittings have had only one test against measurement (Sakano et al., arXiv:1205.3005)."}, "notes": ["The bands, and so the gap, were made self-consistent with spin–orbit coupling, with no atom moved.", "The crystal has an inversion, which with time reversal keeps every level twofold, so no band's spins are split.", "Coordinates of k are in the reciprocal axes of the conventional cell.", "The remaining notes are on the crystal's structure and ground state.", "The gap in r²SCAN+rVV10 is typically 20 to 30% too narrow, by our tests."], "values": {"r²SCAN_gap_without_the_coupling_eV": 1.44, "r²SCAN_gap_with_the_coupling_eV": 1.39, "valence_top_at": "near k = (0.44, 0, 0.21)", "conduction_bottom_at": "near k = (0.25, 0, 0.08)", "valence_spin_splitting_meV": 0, "valence_spin_splitting_coefficient_α_eV_Å": 0, "conduction_spin_splitting_meV": 0, "conduction_spin_splitting_coefficient_α_eV_Å": 0}, "structure": {"cell": {"a": 7.553, "b": 7.524, "c": 9.801, "beta": 108.8}, "sites": [["Ba", "2e", 0.2127, 0.25, 0.0433], ["Ba", "2e", 0.2809, 0.25, 0.5777], ["Ti", "2e", 0.7862, 0.25, 0.205], ["Te", "2e", 0.5793, 0.25, 0.3711], ["Te", "2e", 0.6183, 0.25, 0.9287], ["Te", "4f", 0.0209, 0.5102, 0.2729]], "relaxed_in": "r²SCAN+rVV10", "starting_structure": "a calculated one from the Alexandria database"}, "ground_state": {"method": "r²SCAN+rVV10", "program": "dft", "energy_above_hull_meV_per_atom": 36, "magnetic_order": "none"}, "notes_on_the_results": {"notes": ["Without the coupling, neither edge is a threefold level that lies clear of the other bands, so no split-off energy is given."]}, "run_times": {"this_property": ["r²SCAN single point, 2 runs (14 atoms): 16 s (3×3×3 k-mesh) and 33 s (72 k-points) on 4 vCPUs (AMD EPYC).", "r²SCAN single point with band energies, 3 runs (14 atoms, 3×3×3 k-mesh): from 11 s (bands at 30 k-points) to 17 s (bands at 56 k-points) on 16 vCPUs (AMD EPYC), summing to 41 s.", "r²SCAN+SOC single point with band energies (14 atoms, 3×3×3 k-mesh, with a search for the band edges over many further k-points): 29 s on 16 vCPUs (AMD EPYC).", "Together these used 22 vCPU-minutes."]}}